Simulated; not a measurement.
{"film": "amorphous In–Zn oxide (In:Zn = 1:5)", "defect": "one H in an oxygen vacancy", "method": "Plane-wave PAW DFT in VASP 6.6.1, with the potentials In_d, Ga_d_GW, Zn, O and H, at 450 eV, in a periodic amorphous cell of about 72 metal atoms, made self-consistent at the one k-point (¼, ¼, ¼). Each run begins with a rough one in PBEsol, which in a charged cell gives a BRMIX warning, as it starts from neutral atoms. Every run is a single point at a structure that r²SCAN relaxed in our DFT code, in a cell that a learned potential had quenched. A defect's structure is a minimum from a search about one site. It needn't be the lowest there, nor its charge the stable one. The cell has one defect for about 100 O, and a uniform background cancels any charge. Its O are matched to the perfect film's by the least movement, which also names any vacant site, and a distance from the defect is from the nearest of that site and its H. r²SCAN and LAK are meta-GGAs, and HSE06 is a screened hybrid. A quadrupole coupling, as NMR sees it, is C_Q = eQV_zz/h, where V_zz is the largest principal value in size of the electric field gradient at the nucleus, with the atoms at rest and no spin. η is that tensor's asymmetry, from 0 to 1, and near 1 the sign of C_Q means little. Q is 2.85783 for ²H, −25.58 for ¹⁷O, 772 for ¹¹⁵In, 107 for ⁷¹Ga and 122 for ⁶⁷Zn, in mb (Pyykkö, Mol. Phys. 116, 1328, 2018), the last good to 8%. The cores are frozen, so their polarisation is left out. The atoms described are any H, any hydroxyl's O, the nearest metal to any H on metal and, where electrons are trapped, the nearby metal or pair of metals whose spheres gain most s electrons in r²SCAN. Beside an H, those must also match the metals that hold the electrons in our DFT code. If that leaves no O or no metal, the most changed one is added, which is that within 4 Å whose 1s level the defect moves most, up or down. In, Ga and Zn count as bonded to O within 2.65, 2.35 and 2.5 Å, and to H within 2.45, 2.2 and 2.25, and H to O within 1.3.", "film's_making": "The film is modelled by 6 cubic, periodic and stoichiometric cells of 150 atoms, with no surface and no hydrogen of their own. A learned potential cooled each from a melt, at 30 K/ps from 1,900 to 700 K, at no pressure. Most compositions were cooled more slowly, but those like this one then tend to crystallise. 2 more of this film's cells were dropped for beginning to crystallise. r²SCAN relaxed the cells to zero pressure, though a cube keeps a shear stress of about 1 GPa, and aged them: it put a vacancy (neutral, and +2) or a proton at each O, or a hydride beside each metal atom, relaxed, undid that and relaxed again, and kept any form that was over 0.04 eV lower with no O–O or metal–metal bond. A wider search can still find lower ones. A sputtered or ALD film isn't made so, and its structure may differ.", "known_errors": "Against PySCF's r²SCAN with all electrons in 11 small molecules, the gradients at In, Ga and Zn were on average 10 to 12% too small with the usual potentials, and 2 to 4% with semicore ones, which free the next s and p shells. With either they were about 4% too small at O, and 3% too large at H. In four cells of amorphous InGaZnO₄, semicore potentials raised In's by 10%, Ga's by 9% and Zn's by 4%. No value here is corrected for that. In five defects' cells with the usual potentials, a cutoff of 600 eV or four k-points moved an element's in r²SCAN by under 1% on average. No larger cell was tried, and no second code has repeated a film.", "lab_check": "Against seven measured couplings of Zn, Ga and O in crystalline oxides and hydroxides, r²SCAN's median miss was 20%, which misses our bar of 15%, LAK's 20% and HSE06's 18%. r²SCAN's were 20 to 26% too small at three Ga, 43% at the one Zn, and up to 17% too large at three O. With semicore potentials, which we tried afterwards, its median miss was 18%. We found none at In or H, or in a film.", "series": "Quadrupole couplings: single H atoms in oxygen vacancies in amorphous In–Zn oxide (In:Zn = 1:5)", "cell": {"name": "cell 4, site 113", "atoms_with_no_defect": "In12 Zn60 O78", "side_Å": 12.29, "film's_density_g/cm³": 5.92}, "charge": "+1", "hydrogen_is": "H on metal", "metals_about_the_vacant_site_in_the_perfect_film": "Zn4", "atoms_within_4_Å_of_the_defect_or_described_below,_by_their_numbers_in_this_cell,_xyz_in_Å": "the vacant site: -0.14 -0.20 0.19; H 149: 0.00 0.00 0.00; Zn 34: 1.42 0.57 0.88; Zn 46: -0.01 -0.25 -1.77; Zn 70: -1.50 1.25 -0.27; Zn 39: -2.18 -1.40 1.14; O 112: -2.72 -0.29 -0.33; O 128: -1.15 1.49 -2.13; O 100: -0.78 -2.76 1.25; O 130: 1.45 2.45 0.27; O 124: 0.99 0.51 2.76; O 73: -1.64 -0.24 2.71; O 145: 1.62 0.38 -2.45; O 108: 2.84 -0.70 0.50; O 137: -0.97 -1.89 -2.12; In 2: 0.09 -1.46 2.92; O 102: -1.58 2.48 1.15; Zn 31: 2.28 1.84 -1.37; Zn 63: -0.58 -3.38 -0.88; In 10: -0.85 1.82 3.08; Zn 40: 2.60 -2.52 -0.69; Zn 69: -2.94 -1.56 -1.87", "nuclei": [{"nucleus": "²H of atom 149", "is": "an H on metal", "neighbours_(and_how_many_O_each_metal_has)": "Zn at 1.76 Å (3 O), Zn at 1.78 Å (3 O), Zn at 1.97 Å (3 O); nearest O at 2.75 and 2.84 Å", "C_Q_MHz": {"r²SCAN": 0.036, "LAK": 0.037, "HSE06": 0.038}, "η": {"r²SCAN": 0.54, "LAK": 0.55, "HSE06": 0.55}}, {"nucleus": "¹⁷O of atom 112", "is": "the most changed O within 4 Å", "neighbours_(and_how_many_O_each_metal_has)": "Zn at 1.91 Å (4 O), Zn at 1.92 Å (4 O), Zn at 1.95 Å (3 O), Zn at 2.01 Å (4 O)", "from_the_defect_Å": 2.63, "in_the_perfect_film": "Zn at 1.88 Å (4 O), Zn at 1.94 Å (5 O), Zn at 1.98 Å (4 O), Zn at 2.01 Å (4 O)", "moved_from_there_Å": 0.21, "in_the_perfect_film_in_r²SCAN": {"C_Q_MHz": 1.19, "η": 0.43}, "C_Q_MHz": {"r²SCAN": 1.22, "LAK": 1.17, "HSE06": 1.26}, "η": {"r²SCAN": 0.47, "LAK": 0.43, "HSE06": 0.52}}, {"nucleus": "⁶⁷Zn of atom 34", "is": "the nearest metal to an H on metal", "neighbours": "O at 1.92, 1.95 and 1.98 Å; H at 1.76 Å; nearest metal Zn at 2.73 Å", "from_the_defect_Å": 1.76, "in_the_perfect_film": "O at 1.93, 1.94, 1.97 and 2.01 Å; nearest metal Zn at 2.73 Å", "moved_from_there_Å": 0.06, "in_the_perfect_film_in_r²SCAN": {"C_Q_MHz": 5.4, "η": 0.37}, "C_Q_MHz": {"r²SCAN": 18.7, "LAK": 18.8, "HSE06": 19.0}, "η": {"r²SCAN": 0.22, "LAK": 0.23, "HSE06": 0.24}}], "other_atoms_within_4_Å": {"columns": "the atom (and its neighbours), its distance from the defect in Å, C_Q in MHz in the perfect film in r²SCAN, the same here in r²SCAN, LAK and HSE06, and η here in r²SCAN", "rows": ["Zn 46 (3 O and 1 H, was 4 O) 1.78 31.7 -26.6 -26.8 -27.5 0.63", "Zn 70 (3 O and 1 H, was 4 O) 1.97 -19.0 35.3 35.7 35.8 0.57", "Zn 39 (4 O, was 5 O) 2.55 -18.4 -19.4 -19.6 -20.2 0.85", "O 128 (Zn4) 2.84 3.76 4.07 3.85 4.28 0.38", "O 100 (In2Zn2) 2.85 3.55 2.42 2.28 2.57 0.51", "O 130 (Zn4) 2.86 4.31 4.02 3.81 4.14 0.29", "O 124 (In2Zn2) 2.90 1.71 2.13 1.99 2.16 0.97", "O 73 (In2Zn2) 2.93 -2.67 2.71 2.54 2.86 0.92", "O 145 (InZn3) 2.96 2.24 2.39 2.24 2.53 0.41", "O 108 (Zn4) 2.97 -1.79 -1.50 -1.40 -1.56 0.91", "O 137 (Zn4) 2.97 -1.52 1.27 1.25 1.28 0.64", "In 2 (5 O) 3.02 -276 -272 -270 -290 0.23", "O 102 (InZn3) 3.15 2.06 2.35 2.17 2.47 0.55", "Zn 31 (4 O) 3.24 -16.5 -15.6 -15.8 -16.3 0.93", "Zn 63 (4 O) 3.39 13.9 18.8 19.1 19.3 0.16", "In 10 (6 O) 3.60 118 -101 -100 -106 0.87", "Zn 40 (4 O) 3.69 -37.1 -37.9 -38.4 -39.7 0.89", "Zn 69 (4 O) 3.73 -13.0 15.5 15.8 16.0 0.82"]}, "run_times": ["r²SCAN ground state, with core levels and field gradients, in VASP, 2 runs (150 atoms): 481 to 612 s each on 16 vCPUs (AMD EPYC).", "LAK ground state, with core levels and field gradients, in VASP (150 atoms): 460 s on 16 vCPUs (AMD EPYC).", "HSE06 ground state, with core levels and field gradients, in VASP (150 atoms): 2,355 s on 16 vCPUs (AMD EPYC)."]}